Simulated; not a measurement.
{"formula": "FeNi4Zn3", "space_group": "P4/mmm", "property": "magnetic ground state among collinear orders", "method": {"name": "r²SCAN", "program": "dft", "known_error": "On metals of V to Ni other than oxides and halides in our tests, it told rightly whether a magnet has a net moment or is an antiferromagnet in 82 of 96, made strong magnets' net moments 14% too large on average, and gave moments to 13 of 22 that have no magnetic order. Its competing phases and elements may have used any of our builds. Put on one zero, their energies agreed within 0.13 meV per atom in nine of ten, but about one magnetic run in fifty ended in another state."}, "notes": ["The moments are spins alone, and a site's is that within a sphere whose radius is about 0.4 of its atom's shortest bond.", "A label such as Ni1 counts that element's sites, in the structure's order.", "r²SCAN puts the magnetic metals Cr, Fe and Co too low in energy beside many of their compounds, so one that has been made can seem unstable, most of all where that element is among its competing phases.", "Plain r²SCAN's moments in the antiferromagnetic metals that we tested were about right where the measured ones are large, but 1 to 2 μB too high where those are about 2 μB or less. Plain r²SCAN also gives moments, small or large, to many metals that have no magnetic order."], "caution": "Some of these results are doubtful; see the notes after them.", "structure": {"cell": {"a": 2.676, "c": 12.897}, "sites": [["Fe", "1a", 0, 0, 0], ["Ni", "2h", 0.5, 0.5, 0.1214], ["Ni", "2h", 0.5, 0.5, 0.375], ["Zn", "1b", 0, 0, 0.5], ["Zn", "2g", 0, 0, 0.2502]], "relaxed_in": "r²SCAN", "starting_structure": "a calculated one from the Alexandria database"}, "values": {"magnetic_order": "antiferromagnetic", "kind_of_order_is_decided_in_this_method": false, "net_moment_μB_per_formula_unit": 0.0, "site_moments_μB": {"Fe": [3.13, -3.13], "Ni1": [0.61, -0.61], "Ni2": [0.06, -0.06]}, "list_of_orders": [{"order": "the ground state's order (spins opposed in none of the Fe–Fe pairs at 2.68 Å and all at 12.90 Å)", "energy_meV_per_magnetic_atom": -0.5}, {"order": "parallel spins", "energy_meV_per_magnetic_atom": 0}, {"order": "spins opposed in none of the Fe–Fe pairs at 2.68 Å and half at 12.90 Å", "energy_meV_per_magnetic_atom": 0.2}, {"order": "spins opposed in 1/4 of the Fe–Fe pairs at 2.68 Å and all at 12.90 Å", "energy_meV_per_magnetic_atom": 45}, {"order": "spins opposed in all of the Fe–Fe pairs at 2.68 Å and all at 12.90 Å", "energy_meV_per_magnetic_atom": 84}]}, "ground_state": {"method": "r²SCAN", "program": "dft", "energy_above_hull_meV_per_atom": 18}, "notes_on_the_results": {"notes": ["By their coarse meshes of k-points, the list's energies can be several meV off.", "The magnetic order is undecided, since the lowest states are too close to rank with confidence. One of them has a net moment of 4.0 μB per formula unit, and the values are for another. Spins are parallel out to 9.65 Å, and opposed in all of the Ni1–Ni1 pairs at 9.77 Å and in all at 10.13 Å. The spins form (001) layers 1.6 to 9.8 Å apart, three up and three down.", "This is the lowest state found from 12 collinear starts. The list's distances and energies, per magnetic atom, are from rougher runs with fewer k-points, on the structure relaxed from parallel spins. With the full k-points, and relaxed only where that promised a gain, this state lies 0.5 meV per magnetic atom below parallel spins. Relaxing this order promised next to no gain, so its structure is the one to which the parallel start relaxed. The list leaves out further states, from +45 up. The atoms that count as magnetic here are all of the Fe and half of the Ni."]}}